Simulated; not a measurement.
{"material": "amorphous As₂₈Ga₁₂Ge₁₁Se₄₉", "nominal_atomic_percent": {"As": 28.0, "Ga": 12.0, "Ge": 11.0, "Se": 49.0}, "how_its_cells_were_made": "A learned potential (a NEP) cooled 6 melts of about 100 atoms (starting temperature 1200 K) at 0.7 K/ps, under 0.3 GPa, and another, PET-MAD, annealed them. VASP, in r²SCAN+rVV10 without spin, then relaxed each glass's atoms and volume at 0 K. The melts were cooled under a load, which was chosen to bring six trial glasses near their measured densities. So fast a quench leaves more disorder than a real glass has, and the composition may really crystallise or unmix.", "cells": 6, "density": {"method": "The volume that VASP's r²SCAN+rVV10 gave after the learned potential's quench.", "known_error": "It was about 4% under the measured density in 32 chalcogenide glasses and films.", "g_per_cm3": 4.65}, "thermal_conductivity": {"method": "Calculated by the harmonic theory of Allen and Feldman, in r²SCAN+rVV10 without spin, by our plane-wave PAW DFT code. That relaxed each cell's atoms again at its volume, to 0.003 eV/Å, and found its force constants by perturbation theory, at 420 eV and Γ. They were interpolated to 4×4×4 wavevectors, with the long-ranged forces of the Born charges. Those forces are left out in cells 1, 2 and 6, where the filled and empty levels at that k-point, which may be a defect's, lie within 0.5 eV, and the levels there are smeared by 0.05 eV. A mode's diffusivity sums its couplings to the others by the heat flux, and we gave that sum's delta function a Gaussian's standard deviation of 0.42 to 0.44 meV, which is four spacings of the lower half of the modes. The modes have Bose–Einstein statistics, and the structure is frozen at every temperature. Anharmonicity, the long free paths of sound waves, any electrons' heat and a film's interfaces are left out.", "known_error": "It usually reads low, and it failed its check on changes. For about 35 chalcogenide glasses and films at room temperature, it gave a median of about 0.75 of the measured value, and 0.6 to 1.15 for eight in ten. Most bulk selenides read about 0.7, as did Ge₂Sb₂Te₅, the best-measured film, while one laboratory's films and two Te-rich glasses mostly read high. It followed the changes among bulk Ge–Ga–Se glasses, but among like tellurides it did worse than assuming none. Other temperatures are unchecked, and many such glasses soften or crystallise below 600 K.", "numerical_tests": "In tests on about ten chalcogenide cells, another k-point moved the value at 300 K by up to 4%, and the recommended 500 eV by about 1% at most. Leaving out the Born charges' forces lowered it by 2 to 6%. VASP's force constants, with our own sum, gave 7% more in one cell. Twice the atoms moved GeSe₂'s by −1 ± 3%.", "cautions": ["Some of these results are doubtful; see the notes after them."], "at_300_k_w_per_m_k": 0.18, "its_standard_error_over_the_cells": 0.004, "by_cell_at_300_k_w_per_m_k": {"1": 0.184, "2": 0.167, "3": 0.186, "4": 0.19, "5": 0.184, "6": 0.171}, "thermal_diffusivity_at_300_k_mm2_per_s": 0.125, "by_temperature_w_per_m_k": {"100 K": 0.159, "150 K": 0.171, "200 K": 0.176, "250 K": 0.179, "300 K": 0.18, "400 K": 0.182, "500 K": 0.183, "600 K": 0.183}, "notes_on_the_results": {"cautions": ["In cell 4, some interpolated modes away from Γ are imaginary, and are left out."]}}, "minimum_thermal_conductivity": {"method": "Cahill and Pohl's formula, for comparison, with the speeds of sound from Voigt's averages of VASP's r²SCAN+rVV10 elastic constants. For those a learned potential proposed how the ions follow a strain.", "known_error": "It reads high. For about 35 chalcogenides, the value at 300 K was a median 1.3 times the measured one, and 1.1 to 2.1 for eight in ten. Such cells' Young's moduli average about 14% under the measured ones, so the speeds are probably a little low.", "longitudinal_and_transverse_speeds_km_per_s": [2.71, 1.5], "at_300_k_w_per_m_k": 0.34, "at_high_temperature_w_per_m_k": 0.35}, "thermodynamics": {"method": "Our harmonic sums over the same r²SCAN+rVV10 modes of our DFT code, at constant volume.", "known_error": "They weren't checked against measurements. They leave out anharmonicity, expansion, the glass transition and the configurational entropy.", "heat_capacity_j_per_g_k": {"100 K": 0.222, "150 K": 0.269, "200 K": 0.291, "250 K": 0.303, "300 K": 0.311, "400 K": 0.318, "500 K": 0.321, "600 K": 0.323}, "vibrational_entropy_at_300_k_j_per_k_and_mole_of_atoms": 39.0, "zero_point_energy_mev_per_atom": 27.9}, "vibrations": {"method": "Our sums over the same harmonic r²SCAN+rVV10 modes and Allen–Feldman diffusivities of our DFT code, with the cells pooled. A participation ratio is 1 where all atoms share a mode's energy equally.", "known_error": "They weren't checked against measurements. In four cells of various glasses, VASP's wavenumbers agreed within about 5 cm⁻¹ (root mean square). So small a cell describes the lowest band poorly, and overstates a localised mode's participation ratio.", "columns": ["per cent of the modes", "their mean diffusivity in mm²/s", "per cent of the conductivity at 300 K", "their mean participation ratio at Γ", "per cent of the infrared intensity at Γ, by the Born charges of cells 3, 4 and 5"], "by_wavenumber_per_cm": {"0 to 20": [1.2, 0.751, 7.3, 0.27, 0.1], "20 to 40": [6.4, 0.352, 19.0, 0.47, 1.4], "40 to 60": [9.4, 0.251, 19.9, 0.46, 1.9], "60 to 80": [10.8, 0.194, 17.6, 0.47, 2.7], "80 to 100": [10.5, 0.149, 13.0, 0.48, 3.7], "100 to 120": [8.4, 0.115, 8.0, 0.44, 3.8], "120 to 140": [5.3, 0.068, 3.0, 0.32, 2.1], "140 to 160": [2.8, 0.029, 0.7, 0.13, 5.6], "160 to 180": [4.4, 0.034, 1.2, 0.16, 7.8], "180 to 200": [5.0, 0.035, 1.4, 0.17, 9.5], "200 to 220": [6.6, 0.031, 1.6, 0.18, 12.7], "220 to 240": [8.4, 0.036, 2.3, 0.22, 16.8], "240 to 260": [8.7, 0.04, 2.6, 0.23, 12.2], "260 to 280": [6.9, 0.034, 1.7, 0.18, 9.7], "280 to 300": [3.8, 0.02, 0.6, 0.1, 7.2], "300 to 320": [1.5, 0.009, 0.1, 0.05, 2.8]}}, "dielectric_response": {"method": "Perturbation theory in r²SCAN+rVV10 by our DFT code, on one shifted k-point, with the ions' part from the harmonic modes at Γ. One soft mode can dominate that part in a cell, so these are medians over cells 3, 4 and 5.", "known_error": "These weren't checked against measurements, and defect levels in a quenched cell's gap can inflate them. In 99 chalcogenide cells the electronic constant was a median 6% above that of a method in VASP, and the static one 9%. In cells 3 and 4, the program warned that the k-points may be too few for this response.", "electronic_dielectric_constant": 9.45, "static_dielectric_constant": 14.9, "mean_born_charges_e": {"As": 0.73, "Ga": 2.6, "Ge": 2.42, "Se": -1.61}}, "run_times": ["r²SCAN+rVV10 relaxation, perturbation theory and Allen–Feldman sums in our DFT code, 3 runs (100 atoms): 3,153 to 4,156 s each on 16 vCPUs (AMD EPYC).", "r²SCAN+rVV10 relaxation, perturbation theory with a field and Allen–Feldman sums in our DFT code, 3 runs (100 atoms): 3,217 to 3,741 s each on 16 vCPUs (AMD EPYC)."]}